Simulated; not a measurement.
{"formula": "CsSc2F7", "space_group": "Cmmm", "property": "electric field gradients and quadrupole couplings", "method": {"name": "r²SCAN", "program": "dft", "known_error": "In our tests on 74 crystals, 83 quadrupole couplings of various elements lay typically 10% from the measured ones, and within 25% four times in five, though small ones can be far off."}, "notes": ["The gradients are for atoms at rest. Vzz is the tensor's principal value of largest size. A coupling is the size of eQVzz/h, for the isotope's tabulated quadrupole moment Q (Stone, IAEA, INDC(NDS)-0833, 2021). A site's number counts its element's sites in the structure's order.", "The remaining notes are on the crystal's structure and ground state.", "The gap of a halide in r²SCAN is typically 25 to 35% too narrow, by our tests."], "caution": "Some of these results are doubtful; see the notes after them.", "structure": {"cell": {"a": 6.512, "b": 11.096, "c": 4.116}, "sites": [["Cs", "2a", 0, 0, 0], ["Sc", "4j", 0, 0.31, 0.5], ["F", "2c", 0.5, 0, 0.5], ["F", "4i", 0, 0.3052, 0], ["F", "8q", 0.1903, 0.1515, 0.5]], "relaxed_in": "r²SCAN", "starting_structure": "a calculated one, made by putting other elements into a structure from the Materials Project or the Crystallography Open Database and relaxing it with the learned potential PET-OMat"}, "values": {"sites": {"Cs": {"Vzz_1e21_V_per_m2": -10.1, "asymmetry": 0.91, "isotope": "133Cs", "quadrupole_coupling_size_MHz": 0.834, "highest_NQR_line_MHz": 0.163}, "Sc": {"Vzz_1e21_V_per_m2": -2.5, "asymmetry": 0.04, "Vzz_axis": "along a (towards a neighbouring F)", "isotope": "45Sc", "quadrupole_coupling_size_MHz": 13.3, "highest_NQR_line_MHz": 2.86}, "F1": {"Vzz_1e21_V_per_m2": 7.59, "asymmetry": 0.61}, "F2": {"Vzz_1e21_V_per_m2": 5.94, "asymmetry": 0.12}, "F3": {"Vzz_1e21_V_per_m2": 4.1, "asymmetry": 0.4}}}, "ground_state": {"method": "r²SCAN", "program": "dft", "energy_above_hull_meV_per_atom": 8, "magnetic_order": "none"}, "notes_on_the_results": {"notes": ["Where the asymmetry is near 1, Vzz's sign and axis say little."]}, "run_times": {"this_property": ["r²SCAN single point with electric field gradients (10 atoms, 240 k-points): 15 s on 4 vCPUs (Intel Xeon)."]}}